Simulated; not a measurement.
{"formula": "K2MnNb6Cl18", "space_group": "R-3", "property": "lattice thermal conductivity", "of": {"temperature_K": 300}, "method": {"name": "the phonons' Boltzmann equation with three-phonon, four-phonon and isotope scattering but none by spins, and wave-like tunnelling between branches, on forces from r²SCAN+U", "program": "The DFT code, phono3py 4.13 and FourPhonon 1.3, with our own scripts for the force constants", "known_error": "In our test of r²SCAN near 300 K on 7 crystals with such strongly damped phonons, it was typically a factor of 1.4 from the measured value, and mostly too low. None of those was a metal or a magnet, or held hydrogen."}, "notes": ["The crystal is taken as perfectly ordered, and any mixing of its elements on one kind of site, as in a solid solution, would usually lower the conductivity, and greatly if their masses differ widely.", "The conductivity is a mean over directions, for the perfect lattice as it is at 0 K, whether or not that survives to this temperature.", "The force constants were fitted to the forces in 52 randomly displaced supercells, with Born charges found by perturbation theory with PBEsol+U, on the crystal as relaxed in that, with a U of 3.9 eV on Mn.", "The forces are those of the ferromagnetic state that was calculated, at 0 K. Heat that the spins carry is left out, and so is their scattering of phonons. That scattering would lower the lattice's part, above all where the spins are disordered. In our test at 300 K, MnF₂, MnO and MnTe, and NiO and Fe₂O₃ with a U, came out at 0.7 to 1.4 times their measured conductivities, but Cr₂O₃ at 3.4 times.", "The strongest bonds set the cubic forces' share, which says little of a loosely held atom.", "The carriers' medians are weighted by the heat that each mode carries, and that of the free path needn't be the product of the other two. These medians follow whichever modes still carry the heat, so more scattering can raise them.", "Branches are counted from the lowest at each wavevector.", "The phonons' mesh has 225 wavevectors, and a listed mode's share of the heat is that of all its equivalent wavevectors together. The modes nearest Γ also stand for the longer waves that the mesh misses, so their shares, and those of the lowest frequencies, depend on the mesh. The four-phonon rates are sampled at random, so the lifetime and share of a mode that is scattered mostly that way can be far off.", "Tunnelling between branches is in the conductivity, and is left out of the shares of the heat and of the medians.", "An element's sites are numbered in the order in which the structure lists them.", "The heat capacity and the diffusivity too are the vibrations' alone.", "Wavevectors q are in the reciprocal axes of the conventional cell.", "The remaining notes are on the crystal's structure and ground state.", "In our tests on five chlorides and bromides, the gap in r²SCAN with a U was up to 1.5 eV too narrow.", "r²SCAN+U can choose the wrong magnetic order, or give one to a crystal that really has none."], "caution": "Some of these results are doubtful; see the notes after them.", "values": {"conductivity_W_per_m_K": 0.62, "conductivity_by_axis_W_per_m_K": {"a": 0.58, "b": 0.58, "c": 0.69}, "isotopically_pure_conductivity_W_per_m_K": 0.63, "conductivity_in_100_nm_grains_W_per_m_K": 0.53, "conductivity_by_axis_within_one_100_nm_grain_W_per_m_K": {"a": 0.51, "b": 0.51, "c": 0.57}, "frequency_below_which_heat_is_carried_in_100_nm_grains_cm-1": {"50%": 31, "90%": 154}, "percent_of_heat_by_the_lowest_three_branches_in_100_nm_grains": 82, "lattice_thermal_diffusivity_mm2_per_s": 0.37, "isochoric_heat_capacity_MJ_per_m3_K": 1.66, "heat_carriers": {"median_free_path_nm": 20, "median_speed_km_per_s": 2.0, "median_lifetime_ps": 7.3, "percent_of_heat_capacity_that_carries_half_the_heat": 0.42}, "frequency_below_which_heat_is_carried_cm-1": {"50%": 29, "90%": 130}, "percent_of_heat_by_frequency_cm-1": {"0 to 25": 37, "25 to 50": 49, "50 to 75": 2, "75 to 100": 0, "100 to 125": 1, "125 to 150": 2, "150 to 175": 2, "175 to 200": 1, "200 to 225": 1, "over 225": 4}, "percent_of_heat_by_branch": {"1": 32, "2": 28, "3": 25, "4": 0, "5": 1, "6": 0, "7 to 81": 13}, "modes_that_carry_the_most_heat": [{"branch": 3, "at": "q = (0, 0, 1/3)", "equivalent_wavevectors": 2, "frequency_cm-1": 18, "speed_km_per_s": 4.1, "lifetime_ps": 34, "percent_of_heat": 7.3}, {"branch": 1, "at": "q = (1/5, 0, 0)", "equivalent_wavevectors": 6, "frequency_cm-1": 17, "speed_km_per_s": 2.0, "lifetime_ps": 18, "percent_of_heat": 5.9}, {"branch": 3, "at": "q = (1/5, 0, 0)", "equivalent_wavevectors": 6, "frequency_cm-1": 30, "speed_km_per_s": 3.2, "lifetime_ps": 6.6, "percent_of_heat": 5.6}, {"branch": 2, "at": "q = (0, 1/5, 1/3)", "equivalent_wavevectors": 6, "frequency_cm-1": 20, "speed_km_per_s": 2.1, "lifetime_ps": 14, "percent_of_heat": 4.1}, {"branch": 2, "at": "q = (1/5, 0, 0)", "equivalent_wavevectors": 6, "frequency_cm-1": 19, "speed_km_per_s": 2.3, "lifetime_ps": 8.5, "percent_of_heat": 3.9}, {"branch": 3, "at": "q = (1/5, 0, 1/3)", "equivalent_wavevectors": 6, "frequency_cm-1": 33, "speed_km_per_s": 3.1, "lifetime_ps": 5.3, "percent_of_heat": 3.5}, {"branch": 2, "at": "q = (1/5, 0, 1/3)", "equivalent_wavevectors": 6, "frequency_cm-1": 22, "speed_km_per_s": 2.2, "lifetime_ps": 10, "percent_of_heat": 3.4}, {"branch": 3, "at": "q = (0, 1/5, 1/3)", "equivalent_wavevectors": 6, "frequency_cm-1": 35, "speed_km_per_s": 3.2, "lifetime_ps": 4.8, "percent_of_heat": 3.3}], "heat_capacity_weighted_anharmonic_linewidth_percent_of_frequency": 5.2, "that_linewidth_without_four_phonon_scattering_percent": 2.6, "cubic_forces_at_classical_thermal_displacements_percent_of_harmonic": 16, "four_phonon_percent_of_heat_carrying_phonons_scattering": 19, "tunnelling_percent_of_conductivity": 28}, "structure": {"cell": {"a": 9.226, "c": 25.384}, "sites": [["K", "6c", 0, 0, 0.2775], ["Mn", "3a", 0, 0, 0], ["Nb", "18f", 0.0426, 0.2007, 0.5469], ["Cl", "18f", 0.0293, 0.2436, 0.9413], ["Cl", "18f", 0.0496, 0.2355, 0.389], ["Cl", "18f", 0.0504, 0.2445, 0.1675]], "relaxed_in": "r²SCAN+U (U = 1.7 eV on Mn)", "starting_structure": "a calculated one from the Materials Project"}, "ground_state": {"method": "r²SCAN+U", "program": "dft", "energy_above_hull_meV_per_atom": 0, "magnetic_order": "ferromagnetic", "kind_of_order_is_decided_in_this_method": false}, "notes_on_the_results": {"notes": ["The conductivity would be 23% higher without four-phonon scattering, and unchanged in the relaxation-time approximation.", "Our own correction for the longest sound waves, which phono3py's mesh samples poorly, gives 12% of the conductivity.", "The grains' walls are taken to scatter every phonon. The conductivity in grains includes 0.17 W/(m K) of tunnelling, which was calculated again with the walls' scattering added to the modes' widths. The values by axis within one grain include tunnelling.", "Tunnelling isn't calculated again for the mean values without four-phonon scattering and with one isotope of each element, but is held at 0.17 W/(m K).", "By the fitted force constants, the lowest optical mode at Γ is 57 cm⁻¹, with 53% of its kinetic energy on K, 36% on Cl (18% on Cl2) and 11% on Nb; and the lowest mode of the waves that double the cell, at q = (0, 0, 3/2), is 35 cm⁻¹, moving the atoms mostly perpendicular to c, with 48% of its kinetic energy on Nb and 47% on Cl (19% on Cl3 and 17% on Cl2). Under 40 cm⁻¹ the fit can be off by tens of cm⁻¹, and can hide a weak instability. A mode can be low because its atoms are heavy, so these shares needn't show which atom is held most loosely.", "At 300 K its phonons are strongly damped. Heat then also shifts their frequencies, which is left out, and can change the value by a third or more.", "A separate calculation of its harmonic spectrum, by frozen waves, found no imaginary mode at its own wavevectors.", "The remaining notes are on the crystal's structure and ground state.", "The magnetic order is undecided, since the lowest states are too close to rank with confidence. The spins lie 9.2 Å or more apart and hardly couple, so they would be paramagnetic at all but the lowest temperatures."]}, "run_times": {"this_property": ["Drawing of randomly displaced supercells: 2 s on 4 vCPUs (AMD EPYC).", "r²SCAN+U single point, 56 runs (spin-polarised): from 25 s (81 atoms, 4 k-points) to 2.1 min (81 atoms, 18 k-points) on 16 vCPUs (AMD EPYC), summing to 54 min.", "PBEsol+U single point (27 atoms, 16 k-points, spin-polarised): 12 s on 4 vCPUs (AMD EPYC).", "PBEsol+U single point (27 atoms, 4×4×4 k-mesh, spin-polarised): 19 s on 16 vCPUs (AMD EPYC).", "PBEsol+U relaxation (27 atoms, 16 k-points, spin-polarised, 6 steps): 14 s on 16 vCPUs (AMD EPYC).", "PBEsol+U single point with band energies, 2 runs (27 atoms, 4×4×4 k-mesh, spin-polarised): 12 s (bands at 3 k-points) and 38 s (bands at 38 k-points) on 16 vCPUs (AMD EPYC).", "PBEsol+U DFPT permittivity and Born charges with their ground state (27 atoms, 50 k-points, further k-points of its own for the field's response, spin-polarised): 2.3 min on 16 vCPUs (AMD EPYC).", "phono3py and FourPhonon, phonon Boltzmann transport with three-phonon scattering and randomly sampled four-phonon processes, after a fit of force constants to given forces (27 atoms, 225 three-phonon q-points): 6.2 min on 16 vCPUs (AMD EPYC).", "Together these used 17 vCPU-hours."]}}